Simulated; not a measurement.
{"reaction": "[Ir(H₂O)₆]³⁺ + CH₂N₅⁻ ⇌ [Ir(CH₃N₅)(OH)(H₂O)₄]²⁺ + H₂O", "what": "Binding of CH₂N₅⁻, to give Ir(III) with 1 × 5-aminotetrazolate, at a net charge of +2", "ligand": {"name": "5-aminotetrazolate", "as_a_neutral_molecule": "CH₃N₅", "SMILES_without_its_movable_protons,_and_with_its_donors_numbered": "Nc1[n-:1][n:2][n:3][n:4]1"}, "about": "An equilibrium in water at 25 °C and infinite dilution, of the sort that decides what wet etches, cleans and polishes dissolve and keep in solution. A complex here has one central atom, and is given in its lowest form found, with whatever number of bound waters that has. Ions and ligands are crossed to fill series, so many of these species would really precipitate, polymerise or react further, or form too slowly to be seen, and none of that is considered.", "series": ["Binding of CH₂N₅⁻, to give M(III) with 1 × 5-aminotetrazolate, at a net charge of +2", "Binding of L, with a charge of −1, to give Ir(III) with 1 × L, at a net charge of +2", "Binding of CH₂N₅⁻, to give Ir(III) with n × 5-aminotetrazolate, at a net charge of +3 − n"], "method": {"solvent": "There are two models of the water, both inside a continuum. The fuller one gives each solute 12 explicit outer waters, beyond any that are bound to its centre. The other has no outer waters. The continuum has no hydrogen bonds, and hydrates small or highly charged ions too weakly, so without outer waters a reaction that neutralises charge is often too favourable by many powers of ten.", "structures": "The learned potential OrbMol-v2, with a cheap continuum and corrections from DFT, searched the number of bound waters, the donors, the protons' places, the shape and the conformation. The lowest forms were then relaxed in B3LYP-D4 by PySCF, in C-PCM water with SMD's radii, with def2-SVP on H to F, def2-TZVP on heavier atoms (less the main groups' f functions), and diffuse functions on N, chalcogens and halogens. They were ranked by their free energy in ωB97M-V, the main method, less 8 kJ/mol for each bound water, which is our estimate of its gain from outer waters. The lowest was given outer waters, as were any close second and any likely form with one or two more bound waters, which may last only among outer ones. The lowest of those was then taken, by that method and the potential's vibrations, or by DFT's own where those were in doubt. It's used in every method. The model with no outer waters uses the form from which that cluster was begun, which needn't be its own lowest. Except under its clusters, a species is described below as it is with no outer waters.", "outer_waters": "The learned potential searched about 250 arrangements of the outer waters on that form, and B3LYP-D4 relaxed the whole of the likeliest cluster in which the solute keeps its protons and ligands. Its vibrations are from one-sided differences of DFT's forces, less the potential's estimate of their anharmonic error. A solute X has the chemical potential of X(H₂O)₁₂, less that of (H₂O)₁₂ at a twelfth of the liquid's concentration. One minimum so stands for the liquid's many arrangements. Bound waters may come off as it relaxes, which leaves more than 12 outer ones, and those further ones are subtracted at water's own chemical potential. The solute's conformation isn't searched again among the waters, so it may keep an inner hydrogen bond that they would really open. A free ligand, or an ion with only water's ligands, usually has the mean of two or three independent searches. Any CCSD(T) value with outer waters is ωB97M-V's, plus what CCSD(T) changes in the reaction without them, in which each proton is for this counted as H₃O⁺ less H₂O. There is none if a species has another form among the waters.", "free_energies": "All methods share the terms for nuclear motion: a rigid rotor with B3LYP-D4's unscaled harmonic vibrations, from differences of its forces, with Grimme's free-rotor entropy for modes under about 100 cm⁻¹. Small imaginary wavenumbers, which waters' nearly free turns often give, count as real. The terms include the spin's multiplicity and the symmetry number, which for a complex and its clusters is that of its donors on the nearest ideal polyhedron, halved if it's chiral and its ligand isn't. A linear complex has the whole molecule's, if that is larger. Other forms, conformers and orbital degeneracy aren't counted. Solutes are at 1 mol/L, and water is the pure liquid.", "energies": "Final energies are single points by PySCF, in the def2-TZVPD basis with density fitting, in SMD's continuum of water at 25 °C, with SMD18's radii for Br and I and at least 2 Å for each metal. Elements past Kr have def2's scalar-relativistic core potentials, and there is no other relativity, no spin–orbit coupling and no counterpoise correction. The second continuum is C-PCM, with 1.2 times the van der Waals radii (1.32 Å for H, and at least 2.4 Å for metals) and no surface tensions. The values in a vacuum are on the same structures. There most ions with two or more negative charges don't bind their last electrons, which only the basis holds in. CCSD(T) is a composite estimate of its basis limit in a vacuum, with ωB97M-V's solvation energy added: Hartree–Fock in quadruple zeta, MP2's correlation extrapolated from triple and quadruple zeta (both by PySCF), and Psi4's DLPNO-CCSD(T) less its local MP2 in triple zeta, with its normal cut-offs, but for a tight one on pairs and looser ones on triples. The bases are jun-cc-pV(n+d)Z for H, B to F and Al to Cl, cc-pwCVnZ for the d block, and aug-cc-pwCVnZ less its highest diffuse shell for the heavier p block, with core potentials from Cu on. The d block's outer cores and the heavier p block's d shells are correlated, and other cores are frozen. On 14 small reactions of ours, the local approximation was 0.014 eV (0.6% of their mean size) from canonical CCSD(T) on average, and at most 0.04 eV (3%), and bound every complex a little too weakly.", "water": "With outer waters, a water molecule's chemical potential is the step from (H₂O)₁₂ to (H₂O)₁₃, by the means of about 16 searches of each. Without them, it's that of one molecule in the continuum, at 55.34 mol/L.", "properties": "Charges, spins and Wiberg's bond orders are of ωB97M-V's orbitals in SMD, in intrinsic atomic orbitals that are built on the free atoms' Hartree–Fock orbitals. The frontier levels are that calculation's too, where the lowest empty one is often a diffuse state, and the dipole is about the centre of mass.", "tests": "Of 464 species that were searched again with twice the starts, 13 came out over 14 kJ/mol lower with outer waters, which is 2.5 powers of ten in a constant, and 13 as much higher. The largest fall was 25 kJ/mol. Of 925 searches of outer waters on ions that had several, 1 ended over 25 kJ/mol above their middle one, or the lower of two. Such a stray is left out, but wouldn't be noticed in a complex with a ligand, which nearly always has only one. In 189 reactions with no outer waters, ωB97M-V/def2-QZVPPD was 2.9 kJ/mol from the main method on average (4.2% of their free energies' mean size). In 189 reactions with no outer waters, ωB97M-V by Psi4 was 0.9 kJ/mol from the main method on average (1.3% of their free energies' mean size).", "runs": "The runs below include those on rival forms, whose warnings needn't apply to the forms that are used."}, "doubts": ["Some of these results are doubtful; see the notes after them."], "results": [{"model": "with 12 outer waters", "equation": "[Ir(H₂O)₆]³⁺ + CH₂N₅⁻ ⇌ [Ir(CH₃N₅)(OH)(H₂O)₄]²⁺ + H₂O", "known_error": "Against 553 binding constants that were measured, or follow from measured constants, ωB97M-V's values with 12 outer waters were 2.5 powers of ten off on average (50% of their mean size), with a mean error of +1.8. The other methods' average misses were: PBE0-D3(BJ) 3.3, r²SCAN-D4 2.9, CCSD(T) 2.5 (on 131). Between like-charged cases that differ only in the ion or the ligand, the 2741 changes were off by 67% of their measured mean size, and 92% of the 1754 of a power of ten or more had the right sign. Within one oxidation state, the 2708 changes were off by 67% of their measured mean size, and 92% of the 1736 of a power of ten or more had the right sign. The check of ωB97M-V, whose marks were 2 powers of ten, 50% and 85%, was missed. For the 270 with a ligand that we class, like this one, as binding by one donor, the mean error was +0.3, with a standard deviation of 1.9. For the 51 with this case's charges, the mean error was +0.3, with a standard deviation of 2.1. Too few have this ion or this ligand to give an error for those.", "scatter": "Independent searches of one solute's outer waters scatter by about 6 kJ/mol, which here is a standard deviation of about 1.3 in the value.", "log₁₀ K of binding": {"ωB97M-V": 10.7, "PBE0-D3(BJ)": 10.9, "r²SCAN-D4": 12.2, "CCSD(T)": 11.2}, "agreement": "The 4 methods agree in sign, and span 1.5, or 14% of ωB97M-V's value. They share the structures and the model of the water, whose errors aren't in that spread."}, {"model": "with no outer waters", "equation": "[Ir(H₂O)₆]³⁺ + CH₂N₅⁻ ⇌ [Ir(CH₃N₅)(OH)(H₂O)₄]²⁺ + H₂O", "known_error": "Against 553 binding constants that were measured, or follow from measured constants, ωB97M-V's values with no outer waters were 9.3 powers of ten off on average (185% of their mean size), with a mean error of +9.3. The other methods' average misses were: PBE0-D3(BJ) 10.0, r²SCAN-D4 10.1, LC-ωPBE-D3(BJ) 10.4, CCSD(T) 9.1 (on 188). Between like-charged cases that differ only in the ion or the ligand, the 2741 changes were off by 121% of their measured mean size, and 93% of the 1754 of a power of ten or more had the right sign. Within one oxidation state, the 2708 changes were off by 120% of their measured mean size, and 93% of the 1736 of a power of ten or more had the right sign. The check of ωB97M-V, whose marks were 2 powers of ten, 50% and 85%, was missed. For the 270 with a ligand that we class, like this one, as binding by one donor, the mean error was +6.9, with a standard deviation of 5.1. For the 51 with this case's charges, the mean error was +10.5, with a standard deviation of 5.4. Too few have this ion or this ligand to give an error for those.", "log₁₀ K of binding": {"ωB97M-V": 21.3, "PBE0-D3(BJ)": 24.5, "r²SCAN-D4": 24.9, "LC-ωPBE-D3(BJ)": 23.6, "CCSD(T)": 21.8}, "agreement": "The 5 methods agree in sign, and span 3.6, or 17% of ωB97M-V's value. They share the structures and the model of the water, whose errors aren't in that spread.", "in_another_continuum": {"ωB97M-V in C-PCM": 31.3}}], "free_energy's_parts_kJ_per_mol": {"ωB97M-V energy in a vacuum": -1516.7, "ωB97M-V SMD solvation": 1377.9, "B3LYP-D4 nuclear motion, with spin and symmetry": 17.3, "total with no outer waters": -121.5, "ωB97M-V change to the model with outer waters": 60.2, "total with 12 outer waters": -61.3}, "species": [{"species": "[Ir(H₂O)₆]³⁺", "spin": "singlet", "spins_tried": ["singlet"], "coordination_number": 6, "shape": "octahedral", "bonds_to_the_centre": [{"donor": "H₂O", "B3LYP-D4_lengths_Å": [2.059, 2.059, 2.06, 2.06, 2.06, 2.06], "ωB97M-V_bond_orders": [0.39, 0.39, 0.39, 0.39, 0.39, 0.39]}], "ωB97M-V_charges_e": {"Ir": 1.42, "H₂O, on average": 0.26}, "most_positive_proton": {"on": "O", "ωB97M-V_charge_e": 0.458, "B3LYP-D4_bond_length_Å": 0.976}, "ωB97M-V_levels_eV": {"highest filled": -10.728, "lowest empty": 0.213}, "ωB97M-V_dipole_D": 6.64, "ωB97M-V_SMD_solvation_energy_kJ_per_mol": -2016.6, "CCSD_T1_diagnostic": 0.0139, "B3LYP-D4_zero_point_energy_kJ_per_mol": 412.2, "B3LYP-D4_symmetric_stretch_of_the_bonds_to_the_centre_cm⁻¹": 523, "symmetry_number": 24, "searched": {"relaxations by the learned potential": 264, "constitutions ranked by DFT": 4, "forms that DFT began to relax": 5}, "its_clusters_with_outer_waters": [{"hydrogen_bonds_given_to_the_outer_waters": 12, "hydrogen_bonds_taken_from_them": 3, "ωB97M-V_charge_on_them_e": 0.99, "B3LYP-D4_bonds_to_the_centre_Å": {"H₂O": [2.054, 2.056, 2.067, 2.069, 2.071, 2.079]}, "ωB97M-V_chemical_potential_less_that_with_no_outer_waters_kJ_per_mol": -102.0}, {"hydrogen_bonds_given_to_the_outer_waters": 12, "hydrogen_bonds_taken_from_them": 2, "ωB97M-V_charge_on_them_e": 0.99, "B3LYP-D4_bonds_to_the_centre_Å": {"H₂O": [2.05, 2.05, 2.054, 2.073, 2.081, 2.084]}, "ωB97M-V_chemical_potential_less_that_with_no_outer_waters_kJ_per_mol": -105.2}, {"hydrogen_bonds_given_to_the_outer_waters": 12, "hydrogen_bonds_taken_from_them": 3, "ωB97M-V_charge_on_them_e": 1.0, "B3LYP-D4_bonds_to_the_centre_Å": {"H₂O": [2.056, 2.058, 2.064, 2.066, 2.076, 2.078]}, "ωB97M-V_chemical_potential_less_that_with_no_outer_waters_kJ_per_mol": -105.7}]}, {"species": "CH₂N₅⁻", "spin": "singlet", "most_positive_proton": {"on": "N", "ωB97M-V_charge_e": 0.323, "B3LYP-D4_bond_length_Å": 1.018}, "ωB97M-V_most_negative_donor's_charge_e": -0.46, "ωB97M-V_levels_eV": {"highest filled": -8.246, "lowest empty": 1.527}, "ωB97M-V_dipole_D": 6.86, "ωB97M-V_SMD_solvation_energy_kJ_per_mol": -283.6, "CCSD_T1_diagnostic": 0.0136, "B3LYP-D4_zero_point_energy_kJ_per_mol": 131.9, "symmetry_number": 1, "searched": {"relaxations by the learned potential": 176, "constitutions ranked by DFT": 1, "forms that DFT began to relax": 3}, "its_clusters_with_outer_waters": [{"hydrogen_bonds_given_to_the_outer_waters": 1, "hydrogen_bonds_taken_from_them": 5, "ωB97M-V_charge_on_them_e": -0.41, "ωB97M-V_chemical_potential_less_that_with_no_outer_waters_kJ_per_mol": 4.0}, {"hydrogen_bonds_given_to_the_outer_waters": 1, "hydrogen_bonds_taken_from_them": 6, "ωB97M-V_charge_on_them_e": -0.39, "ωB97M-V_chemical_potential_less_that_with_no_outer_waters_kJ_per_mol": 0.6}, {"hydrogen_bonds_given_to_the_outer_waters": 2, "hydrogen_bonds_taken_from_them": 6, "ωB97M-V_charge_on_them_e": -0.38, "ωB97M-V_chemical_potential_less_that_with_no_outer_waters_kJ_per_mol": 3.7}]}, {"species": "[Ir(CH₃N₅)(OH)(H₂O)₄]²⁺", "spin": "singlet", "spins_tried": ["singlet"], "coordination_number": 6, "shape": "octahedral", "opposite_each_other": ["H₂O and H₂O", "H₂O and OH", "H₂O and ring N (like atom 1) of CH₃N₅"], "bonds_to_the_centre": [{"donor": "ring N (like atom 1) of CH₃N₅", "B3LYP-D4_lengths_Å": [2.015], "ωB97M-V_bond_orders": [0.52]}, {"donor": "OH", "B3LYP-D4_lengths_Å": [2.013], "ωB97M-V_bond_orders": [0.56]}, {"donor": "H₂O", "B3LYP-D4_lengths_Å": [2.067, 2.067, 2.098, 2.127], "ωB97M-V_bond_orders": [0.38, 0.38, 0.32, 0.29]}], "ωB97M-V_charges_e": {"Ir": 1.32, "CH₃N₅": 0.29, "H₂O, on average": 0.22, "OH": -0.51}, "the_ligands'_movable_protons_are_on": {"ring N (like atom 1)": 1}, "most_positive_proton": {"on": "O", "ωB97M-V_charge_e": 0.452, "B3LYP-D4_bond_length_Å": 0.975}, "ωB97M-V_levels_eV": {"highest filled": -9.351, "lowest empty": 0.377}, "ωB97M-V_dipole_D": 5.9, "ωB97M-V_SMD_solvation_energy_kJ_per_mol": -891.4, "CCSD_T1_diagnostic": 0.0154, "B3LYP-D4_zero_point_energy_kJ_per_mol": 482.9, "symmetry_number": 1, "searched": {"relaxations by the learned potential": 220, "constitutions ranked by DFT": 23, "forms that DFT began to relax": 9}, "B3LYP-D4_harmonic_wavenumbers_cm⁻¹": "36 79 110 130 142 149 152 161 170 198 200 206 225 230 239 261 278 288 319 340 431 448 468 474 502 572 577 639 661 666 673 683 739 750 774 799 806 844 875 998 1044 1074 1091 1163 1204 1357 1466 1501 1535 1589 1594 1599 1612 1715 3184 3577 3632 3635 3687 3690 3692 3755 3756 3759 3764 3768", "B3LYP-D4_atoms_Å": "Ir 0.000 0.000 0.000; N -1.528 -0.087 -3.110; C -1.366 -1.225 -2.455; N -0.815 -1.371 -1.232; N -0.827 -2.688 -0.923; N -1.349 -3.359 -1.870; N -1.695 -2.479 -2.835; H -1.973 -0.071 -4.022; H -1.238 0.771 -2.605; O 0.823 1.414 1.314; O 0.691 -1.605 1.213; O 1.750 -0.110 -1.095; O -0.537 1.555 -1.160; O -1.752 0.074 1.094; H -2.137 -2.789 -3.702; H 1.741 1.225 1.578; H 0.840 2.299 0.904; H 0.428 -1.526 2.147; H 0.312 -2.449 0.896; H 1.913 0.704 -1.607; H 2.543 -0.245 -0.544; H -1.244 2.042 -0.708; H -2.542 0.259 0.553; H -1.737 0.762 1.785", "its_clusters_with_outer_waters": [{"hydrogen_bonds_given_to_the_outer_waters": 9, "hydrogen_bonds_taken_from_them": 5, "ωB97M-V_charge_on_them_e": 0.6, "B3LYP-D4_bonds_to_the_centre_Å": {"ring N (like atom 1) of CH₃N₅": [2.02], "OH": [2.046], "H₂O": [2.063, 2.074, 2.097, 2.103]}, "ωB97M-V_chemical_potential_less_that_with_no_outer_waters_kJ_per_mol": -50.4}], "the_first_cluster's_B3LYP-D4_atoms_Å": "Ir 0.000 0.000 0.000; N -1.579 -0.253 -3.148; C -1.779 -1.200 -2.218; N -1.256 -1.242 -0.980; N -1.775 -2.327 -0.357; N -2.573 -2.941 -1.141; N -2.597 -2.265 -2.304; H -1.855 -0.465 -4.115; H -0.729 0.302 -2.997; O 1.247 1.287 1.099; O -0.382 -1.070 1.763; O 1.549 -1.328 -0.374; O 0.524 1.027 -1.690; O -1.611 1.226 0.396; H -3.175 -2.578 -3.134; H 1.687 0.758 1.824; H 1.980 1.618 0.515; H -0.696 -0.481 2.534; H -1.058 -1.754 1.605; H 1.710 -1.363 -1.358; H 2.429 -1.039 0.011; H 0.017 1.852 -1.738; H -2.021 1.638 -0.419; H -1.392 1.951 1.049; O -3.917 -2.935 -4.572; H -3.526 -2.229 -5.140; H -4.872 -2.765 -4.569; O 1.809 -0.975 -3.010; H 1.414 -0.098 -2.798; H 2.721 -0.791 -3.278; O -0.761 2.856 2.273; H 0.165 2.723 1.995; H -0.914 3.828 2.370; O -1.319 5.510 2.588; H -0.691 5.988 3.153; H -1.334 6.015 1.759; O 3.908 -0.467 0.500; H 3.859 0.381 0.012; H 4.674 -0.971 0.133; O -2.544 -0.911 -5.849; H -3.064 -0.217 -6.285; H -1.906 -1.203 -6.520; O 2.970 1.805 -0.885; H 3.212 2.709 -1.134; H 2.133 1.585 -1.381; O 1.282 0.358 5.219; H 1.587 1.211 5.563; H 1.870 0.162 4.459; O 6.003 -1.955 -0.442; H 5.756 -2.503 -1.204; H 6.756 -1.430 -0.756; O -2.807 2.121 -1.804; H -2.560 1.414 -2.434; H -2.443 2.935 -2.187; O 2.400 -0.425 2.787; H 1.759 -1.128 2.586; H 3.128 -0.547 2.135; O -1.042 0.493 3.720; H -0.256 0.475 4.317; H -1.029 1.391 3.319"}], "notes_on_the_results": {"doubts": ["[Ir(CH₃N₅)(OH)(H₂O)₄]²⁺: In a cluster with outer waters: It has an imaginary wavenumber of 106i cm⁻¹, which was counted as real, so it may not be a minimum."]}, "run_times": ["a search by a learned potential (OrbMol-v2, with a cheap continuum), with single points by B3LYP-D4 in C-PCM water in PySCF, 3 runs (3 to 19 atoms): 18 to 113 s each on 8 vCPUs (AMD EPYC, Intel Xeon).", "relaxation of the likeliest forms by B3LYP-D4 in C-PCM water, in PySCF, 2 runs (19 to 24 atoms): 425 to 1,034 s each on 8 vCPUs (AMD EPYC).", "a search by a learned potential (OrbMol-v2, with a cheap continuum), with single points and forces by B3LYP-D4 in C-PCM water in PySCF (19 atoms): 163 s on 8 vCPUs (AMD EPYC).", "relaxation of the likeliest forms by B3LYP-D4 in C-PCM water, in PySCF, 2 runs (3 to 8 atoms): 17 to 67 s each on 4 vCPUs (AMD EPYC).", "vibrations by B3LYP-D4 in C-PCM water, in PySCF, 2 runs (3 to 8 atoms): 5 to 66 s each on 4 vCPUs (AMD EPYC).", "def2-TZVPD single points in PySCF, in four functionals in SMD water, and in ωB97M-V also in C-PCM and a vacuum, 10 runs (3 to 24 atoms): 11 to 969 s each on 4 vCPUs (AMD EPYC, Intel Xeon).", "vibrations by B3LYP-D4 in C-PCM water, in PySCF, 2 runs (19 to 24 atoms): 270 to 1,197 s each on 16 vCPUs (Intel Xeon).", "a search of outer waters by a learned potential (OrbMol-v2, with a cheap continuum), 7 runs (44 to 60 atoms): 487 to 1,692 s each on 32 vCPUs (AMD EPYC, Intel Xeon).", "relaxation with outer waters by B3LYP-D4 in C-PCM water, in PySCF, 7 runs (44 to 60 atoms): 413 to 1,231 s each on 16 vCPUs (AMD EPYC, Intel Xeon).", "vibrations with outer waters by B3LYP-D4 in C-PCM water, in PySCF, 12 runs (44 to 60 atoms): 1,327 to 2,356 s each on 32 vCPUs (AMD EPYC, Intel Xeon).", "def2-TZVPD single points in PySCF, in three functionals in SMD water, 6 runs (44 to 55 atoms): 691 to 1,397 s each on 16 vCPUs (AMD EPYC, Intel Xeon).", "a search by a learned potential (OrbMol-v2, with a cheap continuum), with single points and forces by B3LYP-D4 in C-PCM water in PySCF (24 atoms): 663 s on 16 vCPUs (Intel Xeon).", "def2-TZVPD single points in PySCF, in three functionals in SMD water (60 atoms): 1,073 s on 32 vCPUs (AMD EPYC)."]}